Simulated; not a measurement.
{"formula": "Tl2PdAs2Se6", "space_group": "P-3", "property": "Bader charges", "method": {"name": "r²SCAN+rVV10, with Bader's analysis of the density", "program": "our DFT code", "known_error": "In our tests on over 100 crystals, our DFT code's and VASP's mean charges of an element differed by 0.01 e in the median, and by about 0.3 e at most, in perchlorates, where our DFT code's match a calculation with all the electrons."}, "notes": ["A Bader charge is not an oxidation state: in a salt it's usually smaller, and in an alloy it also counts how the atoms share the space.", "Our own script averages the atoms' charges, and gives any maximum of the density on a bond between two like atoms of a non-metal or metalloid to those atoms.", "The values leave out spin–orbit coupling.", "The remaining notes are on the crystal's structure and ground state.", "Without spin–orbit coupling, a narrow gap in r²SCAN+rVV10 of a compound of Sb, Te, Hg or Tl can be too wide as well as too narrow."], "values": {"mean_charges_e": {"Tl": 0.59, "Pd": 0.34, "As": 0.48, "Se": -0.41}, "mean_basin_volumes_Å3": {"Tl": 29.1, "Pd": 15.7, "As": 20.4, "Se": 28.6}}, "structure": {"cell": {"a": 6.808, "c": 7.134}, "sites": [["Tl", "2d", "1/3", "2/3", 0.3925], ["Pd", "1a", 0, 0, 0], ["As", "2d", "1/3", "2/3", 0.9449], ["Se", "6g", 0.1038, 0.3218, 0.7739]], "relaxed_in": "r²SCAN+rVV10", "starting_structure": "a calculated one, made by putting other elements into a structure from the Materials Project or the Crystallography Open Database and relaxing it with the learned potential PET-OMat"}, "ground_state": {"method": "r²SCAN+rVV10", "program": "our DFT code", "energy_above_hull_meV_per_atom": 19, "magnetic_order": "none"}, "run_times": {"this_property": ["Our DFT code, r²SCAN+rVV10 single point with Bader charges (11 atoms, 150 k-points): 40 s on 4 vCPUs (Intel Xeon)."]}}